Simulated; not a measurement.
{"reaction": "[Sn(C₆H₄O₂)(H₂O)₂] ⇌ [Sn(C₆H₄O₂)(OH)]⁻ + H₂O + H⁺", "what": "Loss of a proton from Sn(II) with 1 × catecholate, at a net charge of 0", "ligand": {"name": "catecholate", "as_a_neutral_molecule": "C₆H₆O₂", "SMILES_without_its_movable_protons,_and_with_its_donors_numbered": "[O-:1]c1ccccc1[O-:2]"}, "about": "An equilibrium in water at 25 °C and infinite dilution, of the sort that decides what wet etches, cleans and polishes dissolve and keep in solution. A complex here has one central atom, and is given in its lowest form found, with whatever number of bound waters that has. Ions and ligands are crossed to fill series, so many of these species would really precipitate, polymerise or react further, or form too slowly to be seen, and none of that is considered.", "series": ["Loss of a proton from M(II) with 1 × catecholate, at a net charge of 0", "Loss of a proton from Sn(II) with 1 × L, at a net charge of 0", "Loss of a proton from Sn(II) with n × catecholate, at a net charge of +2 − 2n", "Loss of a proton from Sn(II) with 1 × catecholate, at a net charge of q"], "method": {"solvent": "There are two models of the water, both inside a continuum. The fuller one gives each solute 12 explicit outer waters, beyond any that are bound to its centre. The other has no outer waters. The continuum has no hydrogen bonds, and hydrates small or highly charged ions too weakly, so without outer waters a reaction that neutralises charge is often too favourable by many powers of ten.", "structures": "The learned potential OrbMol-v2, with a cheap continuum and corrections from DFT, searched the number of bound waters, the donors, the protons' places, the shape and the conformation. The lowest forms were then relaxed in B3LYP-D4 by PySCF, in C-PCM water with SMD's radii, with def2-SVP on H to F, def2-TZVP on heavier atoms (less the main groups' f functions), and diffuse functions on N, chalcogens and halogens. They were ranked by their free energy in ωB97M-V, the main method, less 8 kJ/mol for each bound water, which is our estimate of its gain from outer waters. The lowest was given outer waters, as were any close second and any likely form with one or two more bound waters, which may last only among outer ones. The lowest of those was then taken, by that method and the potential's vibrations, or by DFT's own where those were in doubt. It's used in every method. The model with no outer waters uses the form from which that cluster was begun, which needn't be its own lowest. Except under its clusters, a species is described below as it is with no outer waters.", "outer_waters": "The learned potential searched about 250 arrangements of the outer waters on that form, and B3LYP-D4 relaxed the whole of the likeliest cluster in which the solute keeps its protons and ligands. Its vibrations are from one-sided differences of DFT's forces, less the potential's estimate of their anharmonic error. A solute X has the chemical potential of X(H₂O)₁₂, less that of (H₂O)₁₂ at a twelfth of the liquid's concentration. One minimum so stands for the liquid's many arrangements. Bound waters may come off as it relaxes, which leaves more than 12 outer ones, and those further ones are subtracted at water's own chemical potential. The solute's conformation isn't searched again among the waters, so it may keep an inner hydrogen bond that they would really open. A free ligand, or an ion with only water's ligands, usually has the mean of two or three independent searches. Any CCSD(T) value with outer waters is ωB97M-V's, plus what CCSD(T) changes in the reaction without them, in which each proton is for this counted as H₃O⁺ less H₂O. There is none if a species has another form among the waters.", "free_energies": "All methods share the terms for nuclear motion: a rigid rotor with B3LYP-D4's unscaled harmonic vibrations, from differences of its forces, with Grimme's free-rotor entropy for modes under about 100 cm⁻¹. Small imaginary wavenumbers, which waters' nearly free turns often give, count as real. The terms include the spin's multiplicity and the symmetry number, which for a complex and its clusters is that of its donors on the nearest ideal polyhedron, halved if it's chiral and its ligand isn't. A linear complex has the whole molecule's, if that is larger. Other forms, conformers and orbital degeneracy aren't counted. Solutes are at 1 mol/L, and water is the pure liquid.", "energies": "Final energies are single points by PySCF, in the def2-TZVPD basis with density fitting, in SMD's continuum of water at 25 °C, with SMD18's radii for Br and I and at least 2 Å for each metal. Elements past Kr have def2's scalar-relativistic core potentials, and there is no other relativity, no spin–orbit coupling and no counterpoise correction. The second continuum is C-PCM, with 1.2 times the van der Waals radii (1.32 Å for H, and at least 2.4 Å for metals) and no surface tensions. The values in a vacuum are on the same structures. There most ions with two or more negative charges don't bind their last electrons, which only the basis holds in. CCSD(T) is a composite estimate of its basis limit in a vacuum, with ωB97M-V's solvation energy added: Hartree–Fock in quadruple zeta, MP2's correlation extrapolated from triple and quadruple zeta (both by PySCF), and Psi4's DLPNO-CCSD(T) less its local MP2 in triple zeta, with its normal cut-offs, but for a tight one on pairs and looser ones on triples. The bases are jun-cc-pV(n+d)Z for H, B to F and Al to Cl, cc-pwCVnZ for the d block, and aug-cc-pwCVnZ less its highest diffuse shell for the heavier p block, with core potentials from Cu on. The d block's outer cores and the heavier p block's d shells are correlated, and other cores are frozen. On 14 small reactions of ours, the local approximation was 0.014 eV (0.6% of their mean size) from canonical CCSD(T) on average, and at most 0.04 eV (3%), and bound every complex a little too weakly.", "water": "With outer waters, a water molecule's chemical potential is the step from (H₂O)₁₂ to (H₂O)₁₃, by the means of about 16 searches of each. Without them, it's that of one molecule in the continuum, at 55.34 mol/L.", "protons": "With outer waters, the proton's chemical potential is calculated, as the step from (H₂O)₁₂ to H⁺(H₂O)₁₂. Without them it isn't calculated: its hydration free energy is −1112.5 kJ/mol, which Tissandier and colleagues derived from measurements (as given by Kelly, Cramer and Truhlar, J. Phys. Chem. B 111, 408).", "properties": "Charges, spins and Wiberg's bond orders are of ωB97M-V's orbitals in SMD, in intrinsic atomic orbitals that are built on the free atoms' Hartree–Fock orbitals. The frontier levels are that calculation's too, where the lowest empty one is often a diffuse state, and the dipole is about the centre of mass.", "tests": "Of 464 species that were searched again with twice the starts, 13 came out over 14 kJ/mol lower with outer waters, which is 2.5 powers of ten in a constant, and 13 as much higher. The largest fall was 25 kJ/mol. Of 925 searches of outer waters on ions that had several, 1 ended over 25 kJ/mol above their middle one, or the lower of two. Such a stray is left out, but wouldn't be noticed in a complex with a ligand, which nearly always has only one. In 189 reactions with no outer waters, ωB97M-V/def2-QZVPPD was 2.9 kJ/mol from the main method on average (4.2% of their free energies' mean size). In 189 reactions with no outer waters, ωB97M-V by Psi4 was 0.9 kJ/mol from the main method on average (1.3% of their free energies' mean size).", "runs": "The runs below include those on rival forms, whose warnings needn't apply to the forms that are used."}, "results": [{"model": "with 12 outer waters", "equation": "[Sn(C₆H₄O₂)(H₂O)₂] ⇌ [Sn(C₆H₄O₂)(OH)]⁻ + H₂O + H⁺", "known_error": "Against 183 pKa values of complexes and oxoacids that were measured, or follow from measured constants, ωB97M-V's values with 12 outer waters were 1.6 powers of ten off on average (26% of their mean size), with a mean error of −0.3. The other methods' average misses were: PBE0-D3(BJ) 2.2, r²SCAN-D4 2.6, CCSD(T) 2.1 (on 81). Between like-charged cases that differ only in the ion or the ligand, the 1548 changes were off by 55% of their measured mean size, and 90% of the 1221 of a power of ten or more had the right sign. Within one oxidation state, the 563 changes were off by 80% of their measured mean size, and 85% of the 362 of a power of ten or more had the right sign. The check of ωB97M-V, whose marks were 2 powers of ten, 50% and 85%, was missed. For the 50 with this case's charges, the mean error was −1.0, with a standard deviation of 2.2. For the 5 with this ion, the mean error was −0.6, with a standard deviation of 1.8. Too few have this ligand to give an error for those.", "scatter": "Independent searches of one solute's outer waters scatter by about 6 kJ/mol, which here is a standard deviation of about 1.4 in the value.", "pKa": {"ωB97M-V": 6.7, "PBE0-D3(BJ)": 5.2, "r²SCAN-D4": 4.6, "CCSD(T)": 6.1}, "agreement": "The 4 methods agree in sign, and span 2.1, or 31% of ωB97M-V's value. They share the structures and the model of the water, whose errors aren't in that spread."}, {"model": "with no outer waters", "equation": "[Sn(C₆H₄O₂)(H₂O)₂] ⇌ [Sn(C₆H₄O₂)(OH)]⁻ + H₂O + H⁺", "known_error": "Against 184 pKa values of complexes and oxoacids that were measured, or follow from measured constants, ωB97M-V's values with no outer waters were 3.7 powers of ten off on average (61% of their mean size), with a mean error of −1.6. The other methods' average misses were: PBE0-D3(BJ) 3.7, r²SCAN-D4 3.6, LC-ωPBE-D3(BJ) 3.8, CCSD(T) 4.3 (on 98). Between like-charged cases that differ only in the ion or the ligand, the 1583 changes were off by 91% of their measured mean size, and 87% of the 1256 of a power of ten or more had the right sign. Within one oxidation state, the 564 changes were off by 118% of their measured mean size, and 85% of the 363 of a power of ten or more had the right sign. The check of ωB97M-V, whose marks were 2 powers of ten, 50% and 85%, was missed. For the 51 with this case's charges, the mean error was −1.4, with a standard deviation of 3.9. For the 5 with this ion, the mean error was −3.4, with a standard deviation of 1.6. Too few have this ligand to give an error for those.", "pKa": {"ωB97M-V": 4.2, "PBE0-D3(BJ)": 6.6, "r²SCAN-D4": 5.1, "LC-ωPBE-D3(BJ)": 6.2, "CCSD(T)": 5.3}, "agreement": "The 5 methods agree in sign, and span 2.4, or 57% of ωB97M-V's value. They share the structures and the model of the water, whose errors aren't in that spread.", "in_another_continuum": {"ωB97M-V in C-PCM": 4.2}}], "free_energy's_parts_kJ_per_mol": {"ωB97M-V energy in a vacuum": 1387.6, "ωB97M-V SMD solvation": -177.7, "the protons' cited hydration": -1112.5, "B3LYP-D4 nuclear motion, with spin and symmetry": -73.2, "total with no outer waters": 24.1, "ωB97M-V change to the model with outer waters": 13.8, "total with 12 outer waters": 38.0}, "species": [{"species": "[Sn(C₆H₄O₂)(H₂O)₂]", "spin": "singlet", "coordination_number": 4, "shape": "distorted seesaw", "opposite_each_other": ["H₂O and H₂O"], "bonds_to_the_centre": [{"donor": "phenolic O of C₆H₄O₂", "B3LYP-D4_lengths_Å": [2.125, 2.127], "ωB97M-V_bond_orders": [0.55, 0.55]}, {"donor": "H₂O", "B3LYP-D4_lengths_Å": [2.628, 2.635], "ωB97M-V_bond_orders": [0.19, 0.19]}], "ωB97M-V_charges_e": {"Sn": 1.11, "C₆H₄O₂": -1.32, "H₂O, on average": 0.1}, "most_positive_proton": {"on": "O", "ωB97M-V_charge_e": 0.423, "B3LYP-D4_bond_length_Å": 0.971}, "ωB97M-V_levels_eV": {"highest filled": -7.614, "lowest empty": 0.785}, "ωB97M-V_dipole_D": 6.64, "ωB97M-V_SMD_solvation_energy_kJ_per_mol": -101.3, "CCSD_T1_diagnostic": 0.0144, "B3LYP-D4_zero_point_energy_kJ_per_mol": 349.9, "symmetry_number": 2, "searched": {"relaxations by the learned potential": 176, "constitutions ranked by DFT": 19, "forms that DFT began to relax": 9}, "other_forms": [{"form": "[Sn(C₆H₄O₂)(H₂O)]", "spin": "singlet", "shape": "trigonal pyramidal", "donors": {"phenolic O of C₆H₄O₂": 2, "H₂O": 1}, "free_energy_above_it_with_no_outer_waters_kJ_per_mol": {"ωB97M-V": -5.4, "PBE0-D3(BJ)": -6.8, "r²SCAN-D4": -4.6, "LC-ωPBE-D3(BJ)": -7.4}}, {"form": "[Sn(C₆H₄O₂)]", "spin": "singlet", "shape": "bent", "donors": {"phenolic O of C₆H₄O₂": 2}, "free_energy_above_it_with_no_outer_waters_kJ_per_mol": {"ωB97M-V": 11.1, "PBE0-D3(BJ)": 6.5, "r²SCAN-D4": 13.2, "LC-ωPBE-D3(BJ)": 8.1}}], "B3LYP-D4_harmonic_wavenumbers_cm⁻¹": "36 58 74 81 98 109 120 153 173 208 252 262 323 361 366 431 437 474 514 531 578 610 622 755 757 799 867 868 944 986 1042 1107 1143 1210 1273 1281 1357 1474 1504 1574 1575 1616 1628 3167 3174 3182 3192 3747 3748 3826 3827", "B3LYP-D4_atoms_Å": "Sn 0.000 0.000 0.000; O 1.969 -0.171 -0.780; C 2.922 -0.089 0.175; C 4.289 -0.172 -0.115; C 5.239 -0.081 0.913; C 4.825 0.094 2.237; C 3.458 0.178 2.542; C 2.500 0.089 1.525; O 1.172 0.166 1.767; H 4.600 -0.309 -1.155; H 6.304 -0.147 0.672; H 5.563 0.165 3.041; H 3.121 0.315 3.573; O 0.403 -2.573 0.348; O 0.612 2.551 -0.254; H 1.254 -2.700 0.800; H -0.255 -2.963 0.947; H 1.458 2.720 0.193; H -0.028 3.118 0.207", "forms_compared_with_outer_waters": {"about": "Each is from its own search, and as DFT left it. Their free energies are by ωB97M-V and the learned potential's vibrations, and are unsure by about 10 kJ/mol. ", "forms": [{"form": "[Sn(C₆H₄O₂)(H₂O)₂]", "spin": "singlet", "shape": "seesaw", "donors": {"phenolic O of C₆H₄O₂": 2, "H₂O": 2}, "free_energy_kJ_per_mol": 0}, {"form": "[Sn(C₆H₄O₂)(H₂O)]", "spin": "singlet", "shape": "trigonal pyramidal", "donors": {"phenolic O of C₆H₄O₂": 2, "H₂O": 1}, "free_energy_kJ_per_mol": 14}]}, "its_clusters_with_outer_waters": [{"hydrogen_bonds_given_to_the_outer_waters": 4, "hydrogen_bonds_taken_from_them": 5, "ωB97M-V_charge_on_them_e": -0.04, "B3LYP-D4_bonds_to_the_centre_Å": {"phenolic O of C₆H₄O₂": [2.163, 2.167], "H₂O": [2.502, 2.649]}, "ωB97M-V_chemical_potential_less_that_with_no_outer_waters_kJ_per_mol": -9.7}], "the_first_cluster's_B3LYP-D4_atoms_Å": "Sn 0.000 0.000 0.000; O 1.996 0.166 -0.815; C 2.964 0.265 0.131; C 4.322 0.346 -0.195; C 5.282 0.466 0.819; C 4.887 0.507 2.160; C 3.528 0.428 2.497; C 2.562 0.304 1.493; O 1.234 0.238 1.765; H 4.615 0.319 -1.247; H 6.341 0.529 0.555; H 5.634 0.603 2.952; H 3.205 0.462 3.540; O 0.718 -2.380 0.276; O 0.101 2.647 -0.053; H 0.569 -2.848 -0.585; H 0.125 -2.805 0.945; H 0.995 2.971 0.224; H -0.531 2.927 0.657; O 2.508 -1.693 -2.785; H 2.514 -1.150 -3.605; H 2.355 -1.035 -2.065; O 0.410 2.168 3.572; H 0.727 1.480 2.940; H 1.074 2.892 3.514; O 3.762 3.920 -1.760; H 3.234 3.229 -2.237; H 3.541 4.756 -2.196; O 2.569 0.136 -4.905; H 1.776 0.129 -5.462; H 2.417 0.860 -4.247; O 0.520 -1.422 3.794; H 0.798 -0.792 3.082; H 0.037 -0.879 4.434; O 2.233 1.944 -2.877; H 1.340 2.366 -2.916; H 2.163 1.303 -2.125; O 0.537 -3.446 -2.236; H 1.227 -2.808 -2.560; H -0.282 -3.185 -2.683; O -1.579 3.162 2.025; H -1.727 4.092 2.253; H -0.907 2.834 2.681; O -0.800 -3.311 2.350; H -0.415 -2.627 2.956; H -1.734 -3.069 2.254; O -0.287 3.055 -2.706; H -0.332 4.001 -2.909; H -0.233 3.002 -1.719; O 2.258 4.242 3.271; H 2.435 4.123 2.309; H 1.834 5.110 3.344; O 2.626 3.458 0.661; H 3.067 3.733 -0.185; H 3.008 2.586 0.859"}, {"species": "[Sn(C₆H₄O₂)(OH)]⁻", "spin": "singlet", "coordination_number": 3, "shape": "distorted trigonal pyramidal", "bonds_to_the_centre": [{"donor": "phenolic O of C₆H₄O₂", "B3LYP-D4_lengths_Å": [2.157, 2.158], "ωB97M-V_bond_orders": [0.5, 0.5]}, {"donor": "OH", "B3LYP-D4_lengths_Å": [2.116], "ωB97M-V_bond_orders": [0.59]}], "ωB97M-V_charges_e": {"Sn": 1.03, "C₆H₄O₂": -1.39, "OH": -0.65}, "most_positive_proton": {"on": "O", "ωB97M-V_charge_e": 0.373, "B3LYP-D4_bond_length_Å": 0.97}, "ωB97M-V_levels_eV": {"highest filled": -7.367, "lowest empty": 0.978}, "ωB97M-V_dipole_D": 4.94, "ωB97M-V_SMD_solvation_energy_kJ_per_mol": -248.2, "CCSD_T1_diagnostic": 0.0161, "B3LYP-D4_zero_point_energy_kJ_per_mol": 257.3, "symmetry_number": 1, "searched": {"relaxations by the learned potential": 176, "constitutions ranked by DFT": 16, "forms that DFT began to relax": 9}, "other_forms": [{"form": "[Sn(C₆H₅O₂)(OH)₂]⁻", "spin": "singlet", "shape": "trigonal pyramidal", "donors": {"phenolic O of C₆H₅O₂": 1, "OH": 2}, "the_ligands'_movable_protons_are_on": {"phenolic O": 1}, "free_energy_above_it_with_no_outer_waters_kJ_per_mol": {"ωB97M-V": 29.1, "PBE0-D3(BJ)": 29.2, "r²SCAN-D4": 27.8, "LC-ωPBE-D3(BJ)": 31.2}}], "B3LYP-D4_harmonic_wavenumbers_cm⁻¹": "60 95 167 174 212 225 248 320 419 471 501 525 580 606 613 729 754 756 798 865 868 938 979 1043 1106 1142 1215 1273 1281 1355 1471 1506 1613 1623 3162 3169 3177 3188 3793", "B3LYP-D4_atoms_Å": "Sn 0.000 0.000 0.000; O -1.989 -0.113 -0.829; C -2.022 -0.693 -2.045; C -3.219 -0.963 -2.721; C -3.205 -1.564 -3.990; C -1.988 -1.900 -4.590; C -0.781 -1.636 -3.925; C -0.779 -1.035 -2.659; O 0.357 -0.757 -1.989; H -4.164 -0.695 -2.241; H -4.149 -1.766 -4.503; H -1.970 -2.368 -5.578; H 0.178 -1.893 -4.385; O -0.193 -1.987 0.700; H 0.197 -2.074 1.584", "forms_compared_with_outer_waters": {"about": "Each is from its own search, and as DFT left it. Their free energies are by ωB97M-V and the learned potential's vibrations, and are unsure by about 10 kJ/mol. ", "forms": [{"form": "[Sn(C₆H₄O₂)(OH)]⁻", "spin": "singlet", "shape": "trigonal pyramidal", "donors": {"phenolic O of C₆H₄O₂": 2, "OH": 1}, "free_energy_kJ_per_mol": 0}, {"form": "[Sn(C₆H₄O₂)(OH)(H₂O)]⁻", "spin": "singlet", "shape": "seesaw", "donors": {"phenolic O of C₆H₄O₂": 2, "OH": 1, "H₂O": 1}, "free_energy_kJ_per_mol": 19}]}, "its_clusters_with_outer_waters": [{"hydrogen_bonds_given_to_the_outer_waters": 1, "hydrogen_bonds_taken_from_them": 5, "ωB97M-V_charge_on_them_e": -0.35, "B3LYP-D4_bonds_to_the_centre_Å": {"phenolic O of C₆H₄O₂": [2.177, 2.183], "OH": [2.127]}, "ωB97M-V_chemical_potential_less_that_with_no_outer_waters_kJ_per_mol": -12.0}], "the_first_cluster's_B3LYP-D4_atoms_Å": "Sn 0.000 0.000 0.000; O -1.970 0.181 -0.910; C -2.326 -0.884 -1.655; C -3.609 -1.039 -2.195; C -3.929 -2.180 -2.948; C -2.966 -3.171 -3.169; C -1.674 -3.022 -2.644; C -1.346 -1.890 -1.893; O -0.112 -1.693 -1.373; H -4.356 -0.263 -2.012; H -4.935 -2.289 -3.360; H -3.215 -4.061 -3.752; H -0.909 -3.785 -2.810; O -0.790 -1.244 1.534; H -0.426 -0.942 2.397; O 1.342 -3.756 -0.409; H 0.759 -3.977 0.355; H 0.816 -3.055 -0.870; O 1.135 -4.442 3.847; H 0.597 -4.407 4.652; H 0.499 -4.276 3.102; O -3.914 0.936 0.869; H -3.226 0.740 0.186; H -3.918 0.116 1.402; O 2.564 -2.079 3.500; H 2.757 -2.067 2.532; H 2.114 -2.942 3.658; O 0.477 -0.373 3.902; H 0.059 -0.648 4.732; H 1.261 -0.975 3.799; O 1.876 -1.434 -3.240; H 2.674 -1.286 -2.710; H 1.156 -1.534 -2.571; O 3.066 -2.012 0.775; H 3.973 -2.278 0.563; H 2.486 -2.686 0.330; O -2.863 -5.144 1.440; H -3.433 -4.612 0.824; H -2.988 -6.075 1.203; O -4.380 -3.373 0.097; H -4.038 -2.647 0.681; H -4.170 -3.093 -0.811; O -3.400 -1.620 1.942; H -2.423 -1.477 1.777; H -3.440 -2.262 2.685; O -0.404 -3.894 1.703; H -0.591 -2.915 1.630; H -1.262 -4.357 1.573; O -3.429 -3.759 3.780; H -2.637 -3.752 4.337; H -3.215 -4.378 3.044"}], "run_times": ["a search by a learned potential (OrbMol-v2, with a cheap continuum), with single points and forces by B3LYP-D4 in C-PCM water in PySCF, 2 runs (24 to 25 atoms): 480 to 513 s each on 8 vCPUs (Intel Xeon).", "relaxation of the likeliest forms by B3LYP-D4 in C-PCM water, in PySCF, 2 runs (22 to 24 atoms): 634 to 705 s each on 8 vCPUs (AMD EPYC, Intel Xeon).", "a search by a learned potential (OrbMol-v2, with a cheap continuum), with single points by B3LYP-D4 in C-PCM water in PySCF (3 atoms): 18 s on 8 vCPUs (AMD EPYC).", "relaxation of the likeliest forms by B3LYP-D4 in C-PCM water, in PySCF (3 atoms): 17 s on 4 vCPUs (AMD EPYC).", "vibrations by B3LYP-D4 in C-PCM water, in PySCF (3 atoms): 5 s on 4 vCPUs (AMD EPYC).", "def2-TZVPD single points in PySCF, in four functionals in SMD water, and in ωB97M-V also in C-PCM and a vacuum, 9 runs (3 to 19 atoms): 11 to 796 s each on 4 vCPUs (AMD EPYC, Intel Xeon).", "vibrations by B3LYP-D4 in C-PCM water, in PySCF, 5 runs (13 to 19 atoms): 145 to 549 s each on 16 vCPUs (AMD EPYC, Intel Xeon).", "a search for forms with more bound waters by a learned potential (OrbMol-v2, with a cheap continuum), with single points by B3LYP-D4 in C-PCM water in PySCF, 2 runs (21 to 22 atoms): 91 to 109 s each on 8 vCPUs (AMD EPYC, Intel Xeon).", "a search of outer waters by a learned potential (OrbMol-v2, with a cheap continuum), 5 runs (51 to 58 atoms): 887 to 1,352 s each on 32 vCPUs (AMD EPYC).", "relaxation with outer waters by B3LYP-D4 in C-PCM water, in PySCF, 5 runs (51 to 58 atoms): 596 to 1,255 s each on 16 vCPUs (AMD EPYC, Intel Xeon).", "def2-TZVPD single points in PySCF, in three functionals in SMD water, 4 runs (52 to 58 atoms): 732 to 975 s each on 32 vCPUs (AMD EPYC, Intel Xeon).", "vibrations with outer waters by B3LYP-D4 in C-PCM water, in PySCF, 4 runs (51 to 55 atoms): 1,566 to 2,770 s each on 32 vCPUs (AMD EPYC, Intel Xeon).", "def2-TZVPD single points in PySCF, in three functionals in SMD water (51 atoms): 1,648 s on 16 vCPUs (Intel Xeon)."]}